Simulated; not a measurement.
{"formula": "Cs2HfBi2", "space_group": "Ibam", "property": "orbital make-up of the electronic states", "method": {"name": "r²SCAN+rVV10, with Löwdin's projections of the states", "program": "our DFT code", "known_error": "In our tests on 61 crystals, our DFT code and VASP agreed within 0.05 eV on a centre and 1 point on a share nine times in ten, but another choice of orbitals often changes a share by 10 to 60% of itself, and typically moves a centre by 0.1 eV, or by 0.3 for an early metal's d and 0.7 for a metal's p."}, "notes": ["Our DFT code projects the states on free atoms' orbitals, made orthogonal by Löwdin's method, and our own script averages over energy, so counts and shares are approximate.", "A shell's centre is the mean energy of the middle 80% of its filled states, over all its element's atoms, and its marks are the means around their 10% and 90% points. Its count includes its share of the bonds, so a formally empty shell has one too.", "Energies are from the valence-band top, and states are counted down to −17 eV. A shell may have gaps between its marks, so its centre is a mean and needn't be a level. Weight in a distant band can pull a mark far out, and the centre too.", "The shares of the highest filled and the lowest empty state are means over any states that are degenerate with them. Those within 0.3 eV can differ, since a flatter band nearby can outweigh that state.", "The rest of the states lies in shells that aren't named, such as most elements' outer s, or in no orbital, as between the atoms. Most metals' empty p shells aren't projected on, so their neighbours' counts and shares take in part of that weight.", "The empty d shell of Cs isn't projected on, so the other atoms' shares take in part of that weight.", "These states are calculated without spin–orbit coupling, which would split Bi 6p, Cs 5p and Hf 5d, and could mix or swap the make-up of the band edges.", "The remaining notes are on the crystal's structure and ground state.", "The ground state's two gaps alone don't show whether spin–orbit coupling has inverted the bands.", "Without spin–orbit coupling, the gap in r²SCAN+rVV10 of a compound of Pb, Bi or Po can be far wider than the real one, as it is in PbTe and Bi₂Te₃."], "structure": {"cell": {"a": 8.337, "b": 15.682, "c": 7.301}, "sites": [["Cs", "8j", 0.1512, 0.3497, 0], ["Hf", "4a", 0, 0, 0.25], ["Bi", "8j", 0.1838, 0.1018, 0]], "relaxed_in": "r²SCAN+rVV10", "starting_structure": "a guess, made by putting other elements into another crystal's structure, and relaxing or resizing it with learned potentials"}, "values": {"filled_shells": {"Cs 5p": {"electrons_per_atom": 6.0, "centre_eV": -9.73, "lower_mark_eV": -10.1, "upper_mark_eV": -9.5}, "Hf 5d": {"electrons_per_atom": 2.7, "centre_eV": null, "lower_mark_eV": null, "upper_mark_eV": -1.1}, "Bi 6s": {"electrons_per_atom": 1.7, "centre_eV": -10.37, "lower_mark_eV": -10.9, "upper_mark_eV": -8.9}, "Bi 6p": {"electrons_per_atom": 4.1, "centre_eV": -1.67, "lower_mark_eV": -3.1, "upper_mark_eV": -1.0}}, "shares_within_0.3_eV_of_the_valence_band_top_percent": {"Bi 6p": 88, "Hf 5d": 7, "the rest": 5}, "shares_within_0.3_eV_of_the_conduction_band_bottom_percent": {"Hf 5d": 78, "Bi 6p": 8, "Bi 6s": 2, "the rest": 13}, "shares_of_the_highest_filled_state_percent": {"Bi 6p": 94, "Hf 5d": 3, "the rest": 3}, "shares_of_the_lowest_empty_state_percent": {"Hf 5d": 76, "Bi 6p": 9, "Bi 6s": 2, "the rest": 14}}, "ground_state": {"method": "r²SCAN+rVV10", "program": "our DFT code", "energy_above_hull_meV_per_atom": 0, "magnetic_order": "none"}, "notes_on_the_results": {"notes": ["Part of Hf 5d lies far down, among the s bands, which pull its lower mark down to −6.5 eV, and can pull its centre too, which comes out at −1.79 eV, so neither is given as a value.", "The highest energy at which Cs 5p holds most of the states is −9.43 eV, and the next band begins 5.90 eV above that."]}, "run_times": {"this_property": ["Our DFT code, r²SCAN+rVV10 single point with density of states (10 atoms, 5×5×5 k-mesh, 9×9×9 k-mesh for the density of states): 74 s on 16 vCPUs (Intel Xeon)."]}}